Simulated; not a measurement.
{"formula": "Mg2Si5N8", "space_group": "Cc", "property": "lattice thermal conductivity", "of": {"temperature_K": 600}, "method": {"name": "the phonons' Boltzmann equation with three-phonon, four-phonon and isotope scattering, and wave-like tunnelling between branches, on forces from r²SCAN", "program": "The DFT code, phono3py 4.13 and FourPhonon 1.3, with our own scripts for the force constants", "known_error": "In our test of r²SCAN near 300 K on 44 crystals that are bonded in three dimensions, it lay typically 13% above single crystals' measured values and 50% above polycrystals', and one in ten was off by a factor of 2."}, "notes": ["The crystal is taken as perfectly ordered, and any mixing of its elements on one kind of site, as in a solid solution, would usually lower the conductivity, and greatly if their masses differ widely.", "The conductivity is a mean over directions, for the perfect lattice as it is at 0 K, whether or not that survives to this temperature.", "The force constants were fitted to the forces in 142 randomly displaced supercells, with Born charges found by perturbation theory with r²SCAN.", "The strongest bonds set the cubic forces' share, which says little of a loosely held atom.", "The carriers' medians are weighted by the heat that each mode carries, and that of the free path needn't be the product of the other two. These medians follow whichever modes still carry the heat, so more scattering can raise them.", "Branches are counted from the lowest at each wavevector.", "The phonons' mesh has 210 wavevectors, and a listed mode's share of the heat is that of all its equivalent wavevectors together. The modes nearest Γ also stand for the longer waves that the mesh misses, so their shares, and those of the lowest frequencies, depend on the mesh.", "Tunnelling between branches is in the conductivity, and is left out of the shares of the heat and of the medians.", "The grains' walls are taken to scatter every phonon. The values by axis within one grain have the bulk crystal's tunnelling.", "An element's sites are numbered in the order in which the structure lists them.", "Wavevectors q are in the reciprocal axes of the conventional cell.", "The remaining notes are on the crystal's structure and ground state.", "The gap in r²SCAN is typically 20 to 30% too narrow, by our tests."], "structure": {"cell": {"a": 14.104, "b": 5.356, "c": 9.542, "beta": 110.98}, "sites": [["Mg", "4a", 0, 0.2368, 0], ["Mg", "4a", 0.0514, 0.2595, 0.6291], ["Si", "4a", 0.0288, 0.2249, 0.3183], ["Si", "4a", 0.2192, 0.0047, 0.0171], ["Si", "4a", 0.2253, 0.3119, 0.271], ["Si", "4a", 0.3319, 0.1856, 0.823], ["Si", "4a", 0.3348, 0.4938, 0.5812], ["N", "4a", 0.0937, 0.0455, 0.4749], ["N", "4a", 0.1007, 0.3964, 0.2335], ["N", "4a", 0.2461, 0.0152, 0.3549], ["N", "4a", 0.2585, 0.2783, 0.1142], ["N", "4a", 0.2898, 0.2257, 0.6319], ["N", "4a", 0.3165, 0.4858, 0.891], ["N", "4a", 0.4561, 0.0886, 0.8958], ["N", "4a", 0.4628, 0.4819, 0.6742]], "relaxed_in": "r²SCAN", "starting_structure": "a calculated one from the Open Quantum Materials Database"}, "values": {"conductivity_W_per_m_K": 5.0, "conductivity_by_axis_W_per_m_K": {"a": 5.1, "b": 3.8, "c": 6.3}, "principal_conductivities_W_per_m_K": [3.8, 4.7, 6.3], "isotopically_pure_conductivity_W_per_m_K": 5.0, "conductivity_in_100_nm_grains_W_per_m_K": 3.6, "conductivity_by_axis_within_one_100_nm_grain_W_per_m_K": {"a": 3.7, "b": 3.2, "c": 4.1}, "frequency_below_which_heat_is_carried_in_100_nm_grains_cm-1": {"50%": 100, "90%": 571}, "percent_of_heat_by_the_lowest_three_branches_in_100_nm_grains": 54, "lattice_thermal_diffusivity_mm2_per_s": 1.6, "isochoric_heat_capacity_MJ_per_m3_K": 3.1, "heat_carriers": {"median_free_path_nm": 69, "median_speed_km_per_s": 5.6, "median_lifetime_ps": 7.4, "percent_of_heat_capacity_that_carries_half_the_heat": 0.15}, "frequency_below_which_heat_is_carried_cm-1": {"50%": 77, "90%": 418}, "percent_of_heat_by_frequency_cm-1": {"0 to 100": 68, "100 to 200": 11, "200 to 300": 5, "300 to 400": 5, "400 to 500": 3, "500 to 600": 2, "600 to 700": 3, "over 700": 2}, "percent_of_heat_by_branch": {"1": 28, "2": 28, "3": 13, "4": 6, "5": 1, "6": 1, "7 to 90": 23}, "modes_that_carry_the_most_heat": [{"branch": 3, "at": "q = (0, 0, 1/5)", "equivalent_wavevectors": 2, "frequency_cm-1": 76, "speed_km_per_s": 9.8, "lifetime_ps": 14, "percent_of_heat": 6.8}, {"branch": 1, "at": "q = (0, 0, 1/5)", "equivalent_wavevectors": 2, "frequency_cm-1": 44, "speed_km_per_s": 5.6, "lifetime_ps": 42, "percent_of_heat": 6.6}, {"branch": 2, "at": "q = (0, 0, 1/5)", "equivalent_wavevectors": 2, "frequency_cm-1": 47, "speed_km_per_s": 6.1, "lifetime_ps": 32, "percent_of_heat": 6.0}, {"branch": 1, "at": "q = (1/3, 0, −1/5)", "equivalent_wavevectors": 2, "frequency_cm-1": 54, "speed_km_per_s": 5.8, "lifetime_ps": 25, "percent_of_heat": 4.7}, {"branch": 1, "at": "q = (0, 1/7, 0)", "equivalent_wavevectors": 2, "frequency_cm-1": 52, "speed_km_per_s": 5.7, "lifetime_ps": 21, "percent_of_heat": 4.6}, {"branch": 3, "at": "q = (1/3, 0, 0)", "equivalent_wavevectors": 2, "frequency_cm-1": 84, "speed_km_per_s": 9.6, "lifetime_ps": 8.3, "percent_of_heat": 4.3}, {"branch": 4, "at": "q = (1/3, 0, −1/5)", "equivalent_wavevectors": 2, "frequency_cm-1": 96, "speed_km_per_s": 10, "lifetime_ps": 7.2, "percent_of_heat": 4.3}, {"branch": 2, "at": "q = (1/3, 0, 0)", "equivalent_wavevectors": 2, "frequency_cm-1": 50, "speed_km_per_s": 5.7, "lifetime_ps": 22, "percent_of_heat": 4.0}], "heat_capacity_weighted_anharmonic_linewidth_percent_of_frequency": 2.9, "cubic_forces_at_classical_thermal_displacements_percent_of_harmonic": 16, "four_phonon_percent_of_heat_carrying_phonons_scattering": 14, "tunnelling_percent_of_conductivity": 26}, "ground_state": {"method": "r²SCAN", "program": "dft", "energy_above_hull_meV_per_atom": 56, "magnetic_order": "none"}, "notes_on_the_results": {"notes": ["The direction of the lowest principal value lies along b.", "The conductivity would be 15% higher without four-phonon scattering, and unchanged in the relaxation-time approximation.", "Our own correction for the longest sound waves, which phono3py's mesh samples poorly, gives 17% of the conductivity.", "Tunnelling isn't calculated again for the mean values without four-phonon scattering, with one isotope of each element and in grains, but is held at 1.3 W/(m K).", "By the fitted force constants, the lowest optical mode at Γ is 87 cm⁻¹, with 41% of its kinetic energy on Mg (23% on Mg1 and 19% on Mg2), 40% on N (10% on N4) and 18% on Si; and the lowest mode of the waves that double the cell, at the zone-boundary point q = (1, 0, 0), is 81 cm⁻¹, with 51% of its kinetic energy on N (16% on N5 and 12% on N4) and 42% on Si (13% on Si4 and 11% on Si3).", "A separate calculation of its harmonic spectrum, by frozen waves, found no imaginary mode at its own wavevectors."]}, "run_times": {"this_property": ["Drawing of randomly displaced supercells: 6 s on 4 vCPUs (Intel Xeon).", "r²SCAN single point, 146 runs: from 8 s (90 atoms, 4 k-points) to 35 s (150 atoms, 6 k-points) on 16 vCPUs (AMD EPYC), summing to 40 min.", "r²SCAN DFPT permittivity and Born charges with their ground state (30 atoms, 30 k-points, further k-points of its own for the field's response): 28 s on 16 vCPUs (AMD EPYC).", "phono3py and FourPhonon, phonon Boltzmann transport with three-phonon scattering and randomly sampled four-phonon processes, after a fit of force constants to given forces (30 atoms, 210 three-phonon q-points): 22 min on 32 vCPUs (AMD EPYC).", "Together these used 23 vCPU-hours."]}}